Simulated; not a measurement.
{"formula": "ScNiBi", "space_group": "F-43m", "property": "dielectric response", "method": {"name": "r²SCAN perturbation theory, at 0 K", "program": "dft", "known_error": "In our tests of r²SCAN on salts of Pb or Bi, without spin–orbit coupling, the static permittivity was typically 17% from the measured one and up to 68% (12 crystals), and the electronic permittivity was typically 26% too low where it was over 10 (6 crystals)."}, "notes": ["The indices and the reflectance, at normal incidence, hold well below the gap and above the vibrations, and the polarisability is by Clausius and Mossotti's relation.", "The listed frequencies are harmonic, at Γ and transverse, with each degenerate set given once. Stability away from Γ wasn't calculated.", "The static permittivity is for a cell that keeps its shape, so it leaves out any part from a piezoelectric strain.", "The remaining notes are on the crystal's structure and ground state.", "Without spin–orbit coupling, the gap in r²SCAN of a compound of Pb, Bi or Po can be far wider than the real one, as it is in PbTe and Bi₂Te₃."], "caution": "Some of these results are doubtful; see the notes after them.", "values": {"static_permittivity": 23.7, "electronic_permittivity": 19.6, "ionic_permittivity": 4.12, "refractive_index": 4.42, "principal_refractive_indices": [4.422, 4.422, 4.422], "birefringence": 0.0, "reflectance_below_the_gap": 0.398, "electronic_polarisability_Å3_per_formula_unit": 12.3, "static_permittivity_tensor": [[23.7, 0, 0], [0, 23.7, 0], [0, 0, 23.7]], "electronic_permittivity_tensor": [[19.6, 0, 0], [0, 19.6, 0], [0, 0, 19.6]], "born_charges_e": [{"site": "Sc", "mean": 2.12}, {"site": "Ni", "mean": -2.7}, {"site": "Bi", "mean": 0.59}], "infrared_active_frequencies_cm-1": [177, 221], "permittivity_that_each_adds": [0.85, 3.27], "other_optical_frequencies_cm-1": [], "highest_polar_longitudinal_frequency_cm-1": 239}, "structure": {"cell": {"a": 6.21}, "sites": [["Sc", "4a", 0, 0, 0], ["Ni", "4c", 0.25, 0.25, 0.25], ["Bi", "4b", 0.5, 0.5, 0.5]], "relaxed_in": "r²SCAN", "starting_structure": "a calculated one from the Materials Project"}, "ground_state": {"method": "r²SCAN", "program": "dft", "energy_above_hull_meV_per_atom": 0, "magnetic_order": "none"}, "notes_on_the_results": {"notes": ["The k-mesh may be coarse for the vibrations. It wasn't refined further, since a small error in their forces would change the static permittivity by under 4%.", "The least direct gap is only 1.13 eV in r²SCAN, whose gaps are usually too narrow, and spin–orbit coupling is left out, so the electronic permittivity and the figures that follow from it may be far off.", "Of the 4.12 that the ions add to the mean permittivity, 3.27 comes from the vibration at 221 cm⁻¹ (kinetic energy 74% Sc and 24% Ni) and 0.85 from that at 177 cm⁻¹ (57% Ni, 31% Bi and 12% Sc). The polar vibrations' mean frequency, weighted by what each adds and taken over inverse squares, is 209 cm⁻¹.", "The lowest optical vibration's kinetic energy is 57% Ni, 31% Bi and 12% Sc, and the highest one's 74% Sc and 24% Ni."]}, "run_times": {"this_property": ["r²SCAN DFPT Γ-point phonons, permittivity and Born charges with their ground state (3 atoms, 7×7×7 k-mesh, 7×7×7 k-mesh for the density and further k-points of its own for the field's response): 20 s on 4 vCPUs (AMD EPYC)."]}}